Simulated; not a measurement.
{"formula": "MnSbS2Cl", "space_group": "C2/m", "property": "refractive index and optical absorption", "method": {"name": "r²SCAN by independent particles, moved to HSE06's gap, without excitons, local fields, phonons or spin–orbit coupling", "program": "dft", "known_error": "We have no test on magnets, and in our tests on 54 other crystals with direct gaps over 1.2 eV, it missed the refractive index measured below the gap by 3% on average."}, "notes": ["In a magnet one shift for all transitions is crude, and those within an ion's own shell, which colour many such crystals, are missing. Local fields would lower the index and the absorption most for light polarised perpendicular to its layers. In our tests on four layered semiconductors, that index less the one within the layers was 0.2 to 0.6 too high, so a large birefringence may be half the real one, and a small one many times too small or of the wrong sign. If p, d or f levels of Sb form a band edge, spin–orbit coupling mixes them, which can brighten a weak or forbidden transition, though not one that parity forbids, and can shrink the spread between polarisations.", "Spin–orbit coupling, which is left out, narrows the band gap by an estimated 0.06 eV, and may move the onsets by as much.", "The onsets share the error of HSE06's gap. We have no test on such magnets, and in our tests on 44 magnetic insulators of 3d metals HSE06 missed the measured gap by 0.7 eV on average.", "The remaining notes are on the crystal's structure and ground state.", "r²SCAN can choose the wrong magnetic order, or give one to a crystal that really has none."], "caution": "The crystal's structure or ground state is in some doubt; see the notes after the results.", "structure": {"cell": {"a": 12.522, "b": 3.794, "c": 9.491, "beta": 90.35}, "sites": [["Mn", "2a", 0, 0, 0], ["Mn", "2c", 0, 0, 0.5], ["Sb", "4i", 0.2888, 0, 0.1945], ["S", "4i", 0.0746, 0, 0.7552], ["S", "4i", 0.3613, 0, 0.9511], ["Cl", "4i", 0.3743, 0, 0.5637]], "relaxed_in": "r²SCAN", "starting_structure": "a calculated one from the Open Quantum Materials Database"}, "values": {"refractive_index_at_long_wavelengths": 2.7, "electronic_permittivity": 7.3, "refractive_index_at_589_nm": 2.96, "refractive_index_at_589_nm_by_polarisation": {"at 29° from c": 2.62, "at 30° from a": 3.11, "at 3° from b": 3.13}, "birefringence_at_long_wavelengths": 0.366, "birefringence_at_589_nm": 0.507, "abbe_number": null, "onset_of_direct_absorption_at_1_per_μm_eV": 2.76, "onset_above_band_gap_eV": 0.47, "onset_of_direct_absorption_at_10_per_μm_eV": 3.02, "direct_absorption_at_589_nm_per_μm": 0, "efficiency_of_an_ideal_solar_cell_0.5_μm_thick_by_direct_absorption_percent": 7.2}, "ground_state": {"method": "r²SCAN", "program": "dft", "energy_above_hull_meV_per_atom": 0, "magnetic_order": "antiferromagnetic"}, "notes_on_the_results": {"notes": ["Every transition is moved up by 0.75 eV, which makes the least direct gap 2.44 eV, as in HSE06. The band gap in HSE06 is 2.29 eV, and without phonons nothing is absorbed between the two.", "The transition across r²SCAN's least direct gap is forbidden or nearly so: its Kane energy 2|p|²/m is under 0.01 eV. The first transition at that point whose mean Kane energy is 1 eV or more lies 0.86 eV higher.", "Direct absorption that is under 1 per μm, but can still matter in a thick piece, begins at the least direct gap of 2.44 eV.", "Some polarisation reaches 1 per μm at 2.70 eV, and at 2.87 eV all of them do, a spread of 0.16 eV. The first polarisation lies at 44° from b and the last at 15° from c, 83° apart.", "Up to 9 eV, the mean ε₂, smoothed by 0.1 eV, has peaks of 10 at 4.1 eV and 10 at 5.1 eV.", "The mean index rises by 0.2825 from 656 to 486 nm, for an Abbe number of 7.0, which doesn't count, since the crystal absorbs at or near those wavelengths.", "Sunlight (AM1.5G) offers 9.1 mA/cm² above the band gap of 2.29 eV, of which a film 500 nm thick on a mirror, with no reflection at its front, absorbs 3.9 by direct transitions. With only the radiative loss of a perfect absorber with that gap, a film's efficiency would be 7.2%.", "The remaining notes are on the crystal's structure and ground state.", "Without a U, the gap in r²SCAN of a compound with moments on an open d shell can be several times too narrow."]}, "run_times": {"this_property": ["HSE06 single point with band energies (20 atoms, 18 k-points, bands at 7 k-points, spin-polarised): 81 s on 16 vCPUs (Intel Xeon).", "r²SCAN single point with independent-particle optics (20 atoms, 96 k-points, 202 bands, k·p interpolation between the k-points, spin-polarised): 4.4 min on 16 vCPUs (AMD EPYC).", "r²SCAN single point with independent-particle optics (20 atoms, 96 k-points, 1 k-point for the optics, 54 empty bands, spin-polarised): 29 s on 16 vCPUs (AMD EPYC).", "Together these used 1.7 vCPU-hours."]}}